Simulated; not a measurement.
{"formula": "CuO", "space_group": "I4/m", "property": "magnetic ground state among collinear orders", "method": {"name": "r²SCAN", "program": "dft", "known_error": "On insulators without a U in our tests, it told rightly whether a magnet has a net moment or is an antiferromagnet in 124 of 135, missed measured ordered moments by 0.4 μB on average, and gave an order to 9 of 22 that really have none. Its competing phases and elements may have used one too. Put on one zero, their energies agreed within 0.13 meV per atom in nine of ten, but about one magnetic run in fifty ended in another state."}, "notes": ["The moments are spins alone, and a site's is that within a sphere whose radius is about 0.4 of its atom's shortest bond.", "r²SCAN binds monovalent Cu in oxides too weakly against divalent Cu and the metal, by about 0.1 eV for each Cu atom in our test against measurement. So it makes Cu₂O unstable against CuO and Cu, though the real one is stable."], "caution": "Some of these results are doubtful; see the notes after them.", "values": {"magnetic_order": "antiferromagnetic", "kind_of_order_is_decided_in_this_method": true, "net_moment_μB_per_formula_unit": 0.0, "site_moments_μB": {"Cu": [0.56, -0.56], "O": [0.15, -0.15]}, "list_of_orders": [{"order": "the ground state's order (spins opposed in half of the Cu–Cu pairs at 2.88 Å, none at 2.98 Å, half at 3.02 Å, half at 3.30 Å, all at 3.83 Å and half at 4.47 Å)", "energy_meV_per_magnetic_atom": -68}, {"order": "spins opposed in none of the Cu–Cu pairs at 2.88 Å, all at 2.98 Å, all at 3.02 Å, none at 3.30 Å, none at 3.83 Å and all at 4.47 Å", "energy_meV_per_magnetic_atom": -16.5}, {"order": "spins opposed in none of the Cu–Cu pairs at 2.88 Å, half at 2.98 Å, half at 3.02 Å, all at 3.30 Å, none at 3.83 Å and half at 4.47 Å", "energy_meV_per_magnetic_atom": -10.6}, {"order": "spins opposed in half of the Cu–Cu pairs at 2.88 Å, half at 2.98 Å, half at 3.02 Å, half at 3.30 Å, none at 3.83 Å and half at 4.47 Å", "energy_meV_per_magnetic_atom": -5.5}, {"order": "parallel spins", "energy_meV_per_magnetic_atom": 0}]}, "structure": {"cell": {"a": 6.839, "c": 3.862}, "sites": [["Cu", "8h", 0.0994, 0.2873, 0], ["O", "8h", 0.1755, 0.6402, 0]], "relaxed_in": "r²SCAN", "starting_structure": "a calculated one from the Alexandria database"}, "ground_state": {"method": "r²SCAN", "program": "dft", "energy_above_hull_meV_per_atom": 86}, "notes_on_the_results": {"notes": ["By their coarse meshes of k-points, the list's energies can be several meV off.", "The crystal lies 86 meV per atom above another structure of this formula, one from the Materials Project in space group C2/c. That structure was calculated in its measured magnetic order, which our search of orders doesn't reach.", "Spins are opposed in half of the Cu–Cu pairs at 2.87 Å and in none at 2.94 Å. The pairs that O bridges at over 140° are Cu–O–Cu at 3.86 Å (158°), all opposed; and Cu–O–Cu at 4.39 Å (169°), half opposed.", "This is the lowest state found from 11 collinear starts. The list's distances and energies, per Cu, are from rougher runs with fewer k-points, on the structure relaxed from parallel spins. With the two compared states relaxed and with the full k-points, this state lies 79 meV per Cu below parallel spins. The list leaves out further states, from −1.7 up. In the list, the states at −10.6, −5.5 and 0 are metals.", "By our own fit to the orders' energies, the couplings compete. So a non-collinear order, which this search leaves out, is likely to be lower.", "In its magnetic order, a distortion strains the crystal by up to 0.3% and shifts atoms by up to 0.02 Å, which is averaged out in the structure that is given.", "Without a U, the gap in r²SCAN of a compound with moments on an open d shell can be several times too narrow."]}}